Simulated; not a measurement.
{"series": "Permittivity and gap: rutile TiO₂, as a (hkl) film clamped to the lattice of WO₂", "what_changes": "the film's plane", "about": "These values are gathered from the members' own records, and the series may have further members that aren't given here. A pair of members is compared in the methods that have both. The methods disagree on it if two put it in opposite orders, each by more than any stated margin, and it's otherwise too close to tell if one is within that margin. Signs are counted likewise. A percentage is null where the mean size is within the margin. Agreement between methods doesn't show that they're right.", "quantities": [{"quantity": "1000 over the static permittivity normal to the film", "methods_and_checks": ["DFT in VASP at 0 K, in small ordered cells, from structures that the learned potential PET-MAD proposed. Each functional has its own relaxations. A ferroelectric cell's permittivity is that of one frozen domain. So a dopant or strain that makes it more polar can lower it here, and yet raise it at room temperature, by bringing the Curie point nearer. No such permittivity has a check against measurements. Of the checks against measurements that bear on such cells, r²SCAN+rVV10 passed 1 and missed 3, as the members' records say. Undoped rutile TiO₂ is much too soft here. Its permittivity in r²SCAN+rVV10 is about 270 along a and 440 along c, against a measured 90 and 167 at room temperature, and 115 and 251 at 4 K (Samara and Peercy). So it probably turns polar too readily with strain or dopants. In PBEsol even the stress-free crystal distorts, by its vibration at (½, ½, ¼), which the real one doesn't."], "members": [{"member": "(001)", "r²SCAN+rVV10": 13.6, "PBEsol": 13.8, "LDA": 13.8}, {"member": "(100)", "note": "Its own record lists a doubt.", "r²SCAN+rVV10": 15.0, "PBEsol": 16.2, "LDA": 12.5}, {"member": "(101)", "r²SCAN+rVV10": 9.9, "PBEsol": 9.8, "LDA": 9.0}, {"member": "(110)", "r²SCAN+rVV10": 15.6, "PBEsol": 13.2, "LDA": 17.2}, {"member": "(111)", "r²SCAN+rVV10": 10.2, "PBEsol": 9.1, "LDA": 11.2}], "agreement": {"margin": 0.4, "all methods": {"on_each_member's_sign": {"agree": 5, "disagree": 0}, "on_each_pair's_order": {"agree": 6, "disagree": 4}}, "PBEsol against r²SCAN+rVV10": {"on_each_member's_sign": {"agree": 5, "disagree": 0}, "on_each_pair's_order": {"agree": 7, "disagree": 2, "too_close_to_tell": 1}, "mean_difference": -0.44, "mean_absolute_difference_as_percent_of_the_mean_size": 7.8, "mean_absolute_difference_in_changes_between_members_as_percent_of_their_mean_size": 52.5}, "LDA against r²SCAN+rVV10": {"on_each_member's_sign": {"agree": 5, "disagree": 0}, "on_each_pair's_order": {"agree": 8, "disagree": 1, "too_close_to_tell": 1}, "mean_difference": -0.12, "mean_absolute_difference_as_percent_of_the_mean_size": 9.6, "mean_absolute_difference_in_changes_between_members_as_percent_of_their_mean_size": 62.3}}}, {"quantity": "1000 over the mean static permittivity", "methods_and_checks": ["DFT in VASP at 0 K, in small ordered cells, from structures that the learned potential PET-MAD proposed. Each functional has its own relaxations. A ferroelectric cell's permittivity is that of one frozen domain. So a dopant or strain that makes it more polar can lower it here, and yet raise it at room temperature, by bringing the Curie point nearer. No such permittivity has a check against measurements. Of the checks against measurements that bear on such cells, r²SCAN+rVV10 passed 1 and missed 3, as the members' records say. Undoped rutile TiO₂ is much too soft here. Its permittivity in r²SCAN+rVV10 is about 270 along a and 440 along c, against a measured 90 and 167 at room temperature, and 115 and 251 at 4 K (Samara and Peercy). So it probably turns polar too readily with strain or dopants. In PBEsol even the stress-free crystal distorts, by its vibration at (½, ½, ¼), which the real one doesn't."], "members": [{"member": "(001)", "r²SCAN+rVV10": 20.3, "PBEsol": 21.3, "LDA": 21.0}, {"member": "(100)", "note": "Its own record lists a doubt.", "r²SCAN+rVV10": 10.2, "PBEsol": 10.3, "LDA": 7.5}, {"member": "(101)", "r²SCAN+rVV10": 9.3, "PBEsol": 10.2, "LDA": 8.6}, {"member": "(110)", "r²SCAN+rVV10": 17.1, "PBEsol": 15.2, "LDA": 17.4}, {"member": "(111)", "r²SCAN+rVV10": 11.1, "PBEsol": 9.5, "LDA": 11.8}], "agreement": {"margin": 0.4, "all methods": {"on_each_member's_sign": {"agree": 5, "disagree": 0}, "on_each_pair's_order": {"agree": 7, "disagree": 3}}, "PBEsol against r²SCAN+rVV10": {"on_each_member's_sign": {"agree": 5, "disagree": 0}, "on_each_pair's_order": {"agree": 7, "disagree": 2, "too_close_to_tell": 1}, "mean_difference": -0.3, "mean_absolute_difference_as_percent_of_the_mean_size": 8.1, "mean_absolute_difference_in_changes_between_members_as_percent_of_their_mean_size": 28.7}, "LDA against r²SCAN+rVV10": {"on_each_member's_sign": {"agree": 5, "disagree": 0}, "on_each_pair's_order": {"agree": 9, "disagree": 1}, "mean_difference": -0.34, "mean_absolute_difference_as_percent_of_the_mean_size": 7.5, "mean_absolute_difference_in_changes_between_members_as_percent_of_their_mean_size": 28.4}}}, {"quantity": "the permittivity between fields of ±1 MV/cm normal to the film", "methods_and_checks": ["DFT in VASP at 0 K, in small ordered cells, from structures that the learned potential PET-MAD proposed. Each functional has its own relaxations. Of the checks against measurements that bear on such cells, r²SCAN+rVV10 passed none and missed 1, as the members' records say."], "members": [{"member": "(001)", "r²SCAN+rVV10": 73.4, "PBEsol": 72.5, "LDA": 72.2}, {"member": "(100)", "note": "Its own record lists a doubt.", "r²SCAN+rVV10": 68.1, "PBEsol": 62.8, "LDA": 84.4}, {"member": "(101)", "r²SCAN+rVV10": 103.0, "PBEsol": 104.0, "LDA": 113.0}, {"member": "(110)", "r²SCAN+rVV10": 63.0, "PBEsol": 74.2, "LDA": 57.5}, {"member": "(111)", "r²SCAN+rVV10": 95.8, "PBEsol": 107.0, "LDA": 88.7}], "agreement": {"margin": 3.1, "all methods": {"on_each_member's_sign": {"agree": 5, "disagree": 0}, "on_each_pair's_order": {"agree": 6, "disagree": 2, "too_close_to_tell": 2}}, "PBEsol against r²SCAN+rVV10": {"on_each_member's_sign": {"agree": 5, "disagree": 0}, "on_each_pair's_order": {"agree": 7, "disagree": 1, "too_close_to_tell": 2}, "mean_difference": 3.44, "mean_absolute_difference_as_percent_of_the_mean_size": 7.3, "mean_absolute_difference_in_changes_between_members_as_percent_of_their_mean_size": 41.9}, "LDA against r²SCAN+rVV10": {"on_each_member's_sign": {"agree": 5, "disagree": 0}, "on_each_pair's_order": {"agree": 9, "disagree": 1}, "mean_difference": 2.5, "mean_absolute_difference_as_percent_of_the_mean_size": 9.9, "mean_absolute_difference_in_changes_between_members_as_percent_of_their_mean_size": 57.8}}}, {"quantity": "the gap, in eV", "methods_and_checks": ["DFT in VASP at 0 K, in small ordered cells, from structures that the learned potential PET-MAD proposed. Each functional has its own relaxations, but for the hybrids and any G₀W₀, which are on the r²SCAN+rVV10 structures. Of the checks against measurements that bear on such cells, HSE06 passed 1 and missed none, as the members' records say."], "members": [{"member": "(001)", "r²SCAN+rVV10": 2.78, "PBEsol": 2.46, "LDA": 2.39, "HSE06": 3.96, "dielectric-dependent hybrid": 3.84}, {"member": "(100)", "note": "Its own record lists a doubt.", "r²SCAN+rVV10": 2.56, "PBEsol": 2.19, "LDA": 2.11, "HSE06": 3.7, "dielectric-dependent hybrid": 3.41}, {"member": "(101)", "r²SCAN+rVV10": 2.53, "PBEsol": 2.22, "LDA": 2.14, "HSE06": 3.71, "dielectric-dependent hybrid": 3.48}, {"member": "(110)", "r²SCAN+rVV10": 2.47, "PBEsol": 2.09, "LDA": 2.05, "HSE06": 3.64, "dielectric-dependent hybrid": 3.41}, {"member": "(111)", "r²SCAN+rVV10": 2.46, "PBEsol": 2.11, "LDA": 2.08, "HSE06": 3.65, "dielectric-dependent hybrid": 3.42}], "agreement": {"margin": 0.02, "all methods": {"on_each_member's_sign": {"agree": 5, "disagree": 0}, "on_each_pair's_order": {"agree": 6, "disagree": 1, "too_close_to_tell": 3}}, "PBEsol against r²SCAN+rVV10": {"on_each_member's_sign": {"agree": 5, "disagree": 0}, "on_each_pair's_order": {"agree": 8, "disagree": 1, "too_close_to_tell": 1}, "mean_difference": -0.346, "mean_absolute_difference_as_percent_of_the_mean_size": 13.5, "mean_absolute_difference_in_changes_between_members_as_percent_of_their_mean_size": 26.0}, "LDA against r²SCAN+rVV10": {"on_each_member's_sign": {"agree": 5, "disagree": 0}, "on_each_pair's_order": {"agree": 8, "disagree": 1, "too_close_to_tell": 1}, "mean_difference": -0.406, "mean_absolute_difference_as_percent_of_the_mean_size": 15.9, "mean_absolute_difference_in_changes_between_members_as_percent_of_their_mean_size": 23.3}, "HSE06 against r²SCAN+rVV10": {"on_each_member's_sign": {"agree": 5, "disagree": 0}, "on_each_pair's_order": {"agree": 8, "disagree": 0, "too_close_to_tell": 2}, "mean_difference": 1.17, "mean_absolute_difference_as_percent_of_the_mean_size": 45.8, "mean_absolute_difference_in_changes_between_members_as_percent_of_their_mean_size": 15.1}, "dielectric-dependent hybrid against r²SCAN+rVV10": {"on_each_member's_sign": {"agree": 5, "disagree": 0}, "on_each_pair's_order": {"agree": 6, "disagree": 1, "too_close_to_tell": 3}, "mean_difference": 0.952, "mean_absolute_difference_as_percent_of_the_mean_size": 37.2, "mean_absolute_difference_in_changes_between_members_as_percent_of_their_mean_size": 60.3}}}]}